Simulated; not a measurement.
{"formula": "Cu2Cr3TaS8", "space_group": "R-3m", "property": "surface energy and work function", "of": {"face": "(1 0 -1 1)", "terminations": ["Cr, with Cu at 0.73 Å beneath it as cut", "Cu, with 4 S at 0.76 Å beneath it as cut"]}, "method": {"name": "r²SCAN on a slab", "program": "dft", "known_error": "In our r²SCAN tests on four faces of Fe and Ni, work functions were 0.25 to 1.0 eV too low, and Fe's mean surface energy matched measurement; other magnets' are untested."}, "notes": ["The slab was started in the crystal's magnetic order, and no other was tried at the face.", "The surface stress is rough: in our test on one face of a metal, it went from 0.8 to 1.9 N/m with the mesh and the thickness.", "The moments are sizes, for each element's outermost atoms, however deep those lie. Each is within a sphere whose radius is about 0.4 of its atom's shortest bond, so a change in that bond at the face changes the value by that alone.", "The cut breaks 7.0 Cr–S (2.40 to 2.43 Å) and 4.7 Cu–S (2.27 Å) bonds per nm², for the two new faces together.", "The slab's two sides differ, so its energy and stress are their means, and any pair of numbers is in the order of the terminations.", "The slab is bare and stoichiometric. A learned potential (PET-OMat) chose its cut and starting positions, from which r²SCAN relaxed it, with its middle held. A reconstruction may have been missed, and no other thickness was tried.", "The values leave out spin–orbit coupling.", "The remaining notes are on the crystal's structure and ground state.", "r²SCAN can choose the wrong magnetic order, or give one to a crystal that really has none."], "caution": "The crystal's structure or ground state is in some doubt; see the notes after the results.", "structure": {"cell": {"a": 7.084, "c": 16.985}, "sites": [["Cu", "6c", 0, 0, 0.3729], ["Cr", "9d", 0.5, 0, 0.5], ["Ta", "3a", 0, 0, 0], ["S", "6c", 0, 0, 0.2408], ["S", "18h", 0.1599, 0.8401, 0.0862]], "relaxed_in": "r²SCAN", "starting_structure": "a calculated one from the Materials Project", "slab": {"atoms": 56, "thickness_A": 11.5, "surface_cell": {"a": 7.08, "b": 12.04, "gamma": 90.0}}}, "values": {"mean_surface_energy_J_per_m2": 0.9, "work_function_eV": [3.48, 6.04], "mean_tensile_surface_stress_averaged_over_directions_N_per_m": -0.7, "outer_atoms_move_out_from_slab_middle_A": [{"Cr": -0.28}, {"Cu": -0.89}], "moment_within_spheres_of_topmost_atoms_μB": [{"Cr": 3.25}, {"Cr": 2.65}], "their_moment_within_spheres_in_the_crystal_μB": [{"Cr": 2.74}, {"Cr": 2.74}]}, "ground_state": {"method": "r²SCAN", "program": "dft", "energy_above_hull_meV_per_atom": 0, "magnetic_order": "antiferromagnetic"}, "notes_on_the_results": {"notes": ["Another cut of this face gives 0.82 J/m².", "The remaining notes are on the crystal's structure and ground state.", "Calculated moments can open a gap as narrow as this crystal's in one that is really a metal, as r²SCAN's do in TaSe₂, though a real gap may also be wider."]}, "run_times": {"this_property": ["The learned potential PET-OMat, first guess at the structure, which DFT may not use (28 atoms): 7 s on 4 vCPUs (AMD EPYC).", "The learned potential PET-OMat, screening and relaxations of candidate slabs, 4 runs: from 83 s (at most 96 atoms, 1 face) to 5.2 min (at most 96 atoms, 7 faces) on 16 vCPUs, summing to 11 min.", "r²SCAN relaxation in a fixed cell, 5 runs (18 k-points, spin-polarised, cell with vacuum): from 1.8 min (56 atoms, 6 steps) to 13 min (84 atoms, 7 steps) on 16 vCPUs, summing to 31 min.", "r²SCAN single point, 8 runs (spin-polarised): from 2.9 min (28 atoms, 448 k-points) to 7.5 min (56 atoms, 40 k-points, cell with vacuum) on 16 vCPUs, summing to 37 min.", "r²SCAN single point with band energies (84 atoms, 32 k-points, bands at 14 k-points, spin-polarised, cell with vacuum): 3.0 min on 16 vCPUs (AMD EPYC).", "Together these used 22 vCPU-hours.", "These runs were for 5 cuts of its faces together."]}}